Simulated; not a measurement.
{"formula": "LaCu3Ga2", "space_group": "P6_3/mmc", "property": "plasma frequency and Fermi velocity", "method": {"name": "r²SCAN", "program": "The DFT code and BoltzTraP2 26.3.1", "known_error": "In our tests on 28 metals, its plasma frequencies missed the measured ones by 13% in the median and were mostly too high, most of all in the magnets Fe and FeSn, at 1.7 and 2.6 times the measured."}, "notes": ["BoltzTraP2 interpolated the bands from 3630 irreducible k-points. The sums over the Fermi surface are at 300 K, without spin–orbit coupling. The plasma frequency is Drude's, unscreened. All electrons are taken to have one mean free path λ, which isn't calculated. Correlations that make electrons heavier are left out."], "caution": "The crystal's structure or ground state is in some doubt; see the notes after the results.", "structure": {"cell": {"a": 4.147, "c": 14.024}, "sites": [["La", "2b", 0, 0, 0.25], ["Cu", "2a", 0, 0, 0], ["Cu", "4f", "1/3", "2/3", 0.0736], ["Ga", "4f", "1/3", "2/3", 0.6023]], "relaxed_in": "r²SCAN", "starting_structure": "a calculated one from the Alexandria database"}, "values": {"plasma_frequency_eV": 4.85, "rms_fermi_velocity_1e5_m_per_s": 5.88, "resistivity_times_mean_free_path_1e-16_ohm_m2": 13.0, "lowest_plasma_frequency_eV": 4.14, "highest_plasma_frequency_eV": 5.16, "resistivity_times_mean_free_path_along_best_axis_1e-16_ohm_m2": 11.8, "resistivity_times_mean_free_path_along_worst_axis_1e-16_ohm_m2": 16.1}, "ground_state": {"method": "r²SCAN", "program": "dft", "energy_above_hull_meV_per_atom": 55, "magnetic_order": "none"}, "notes_on_the_results": {"notes": ["The plasma frequency is 5.16 eV in the ab plane and 4.14 along c, with a root mean square of 4.85. On their own k-mesh, these sums have 0.45 states per eV and atom at the Fermi level.", "The resistivity times λ is 11.8 × 10⁻¹⁶ Ω m² in the ab plane and 16.1 along c, with a harmonic mean of 13.0.", "The remaining notes are on the crystal's structure and ground state.", "Another structure of this formula, one built by analogy with a form of CeCu₃Ga₂, in space group Cmmm, lies 41 meV per atom below the crystal."]}, "run_times": {"this_property": ["r²SCAN single point with band energies (12 atoms, 300 k-points, bands at 48 k-points): 27 s on 4 vCPUs (Intel Xeon).", "r²SCAN single point with band energies, 14 runs (12 atoms, 300 k-points): from 5 s (bands at 90 k-points) to 51 s (bands at 908 k-points) on 16 vCPUs, summing to 6.8 min.", "BoltzTraP2, band interpolation and Boltzmann transport, 5 runs (12 atoms, 10 bands): from 7 s (90 irreducible k-points) to 18 s (1,288 irreducible k-points) on 4 vCPUs (Intel Xeon), summing to 54 s.", "BoltzTraP2, band interpolation and Boltzmann transport (12 atoms, 10 bands, 3,630 irreducible k-points): 95 s on 32 vCPUs (AMD EPYC).", "Together these used 2.8 vCPU-hours."]}}